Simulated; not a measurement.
{"formula": "RuIn3", "space_group": "P4_2/mnm", "property": "sound speeds, the Debye temperature, and rough estimates of the thermal conductivity", "method": {"name": "Christoffel's equation for sound, starting from the crystal as relaxed in vdW-DF-cx", "program": "VASP 6.6.1", "run_in": "vdW-DF-cx", "by_quantity": ["Debye temperature, longitudinal speed of sound, transverse speed of sound: vdW-DF-cx, from the elastic constants"], "in_general": "The elastic constants, from strained cells in the ground state's own method, give the speeds and the Debye temperature. Cahill's model gives the conductivity of a glass, and Slack's formula a rough one for the crystal, with no scattering calculated and the anharmonicity guessed from Poisson's ratio. In our test on 51 measured crystals, with r²SCAN's elastic constants, Slack's was typically off by a factor of 2.6, either way. The ground state's own program gives the stresses. Our own scripts fit the elastic constants to them, and apply the published formulas."}, "values": {"longitudinal_sound_speed_of_a_polycrystal_in_km/s": 4.45, "shear_sound_speed_of_a_polycrystal_in_km/s": 2.51, "Debye_mean_of_the_sound_speeds_in_km/s": 2.78, "highest_sound_speed_in_any_direction_in_km/s": 4.68, "lowest_sound_speed_in_any_direction_in_km/s": 2.02, "acoustic_impedance_of_a_polycrystal_in_MRayl": 37.1, "Debye_temperature_from_the_elastic_constants_in_K": 294, "least_lattice_thermal_conductivity_at_300_K_by_Cahill's_model_in_W/(m_K)": 0.63, "lattice_thermal_conductivity_at_300_K_by_Slack's_formula_in_W/(m_K)": 5.3}, "structure": {"cell": {"a": 6.998, "c": 7.239}, "sites": [["Ru", "4f", 0.1537, 0.1537, 0], ["In", "4c", 0, 0.5, 0], ["In", "8j", 0.344, 0.344, 0.2619]], "relaxed_in": "vdW-DF-cx", "starting_structure": "a calculated one from the Materials Project"}, "notes_on_the_results": {"notes": ["Sound, from the elastic constants by VASP's vdW-DF-cx: in a polycrystal 4.45 km/s lengthwise and 2.51 in shear, from a bulk modulus of 94.8 GPa, a shear modulus of 52.7 GPa and a density of 8.35 g/cm³. Its acoustic impedance is 37.1 MRayl.", "The three waves' speeds in km/s are 4.44, 2.82 and 2.72 along a; 3.78, 2.82 and 2.82 along c. Over all directions they range from 2.02 to 4.68.", "Debye temperature: 294 K, from a mean speed of 2.78 km/s, which is over the single crystal's directions and weights the slowest waves most.", "Cahill's model gives 0.63 W/(m K) at 300 K for the conductivity that its lattice would have as a glass, which is roughly the least that it could have.", "Slack's formula gives 5.3 W/(m K) at 300 K, for 16 atoms in the primitive cell and a Grüneisen parameter of 1.58, which is only guessed from Poisson's ratio, 0.27. No scattering of phonons was calculated."]}, "run_times": {"this_calculation": ["The learned potential PET-OMat, finite-difference Hessian to precondition DFT's relaxation, 4 runs (16 atoms): 6 s each on 4 vCPUs (AMD EPYC), summing to 24 s.", "VASP, vdW-DF-cx relaxation in a fixed cell for the elastic constants, 4 runs (16 atoms, 648 k-points): from 35 min (3 steps) to 2.5 h (6 steps) on 32 vCPUs (AMD EPYC), summing to 5.0 h.", "Together these used 159 vCPU-hours."]}}